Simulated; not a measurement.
{"series": "Ni(CH2CHCH2)(Cp)* → Ni(CH2CHCH)(Cp)* + H* (Cp is cyclopentadienyl, C5H5) on NiAl(110)", "what_changes": "the layer that covers the face", "about": "These values are gathered from the members' own records, and the series may have further members that aren't given here. A pair of members is compared in the methods that have both. The methods disagree on it if two put it in opposite orders, each by more than any stated margin, and it's otherwise too close to tell if one is within that margin. Signs are counted likewise. A percentage is null where the mean size is within the margin. Agreement between methods doesn't show that they're right.", "quantities": [{"quantity": "the top above the free molecule, in eV", "methods_and_checks": ["Plane-wave PAW DFT. rev-vdW-DF2 made the structures and vibrations, from starts that learned potentials proposed, and r²SCAN+rVV10, optB88-vdW and RPBE are single points on those structures. optB88-vdW is close kin to rev-vdW-DF2, so their agreement shows little. RPBE has no dispersion, so it binds large fragments too weakly, to the slab and to each other. A star marks what is adsorbed. Energies are electronic, with no zero-point energy unless they say so. PET-MAD ran with D3 dispersion. A covered cell keeps its whole layer, and no barrier to getting through that is counted. Against 15 barriers of small molecules on Ru, Rh, Ir and NiAl, derived from measurements (three are those of functionals that match molecular beams, one of them RPBE), the mean absolute error was 0.41 eV (46% of the mean size) in rev-vdW-DF2, 0.50 (55%) in r²SCAN+rVV10, 0.35 (39%) in optB88-vdW and 0.16 (18%) in RPBE. On average rev-vdW-DF2 put the 7 from the gas 0.56 eV (77%) too low, the 5 splittings on the surface 0.29 eV (31%) too low and the 3 recombinations 0.28 eV (22%) too high. In rev-vdW-DF2, 29 differences between them of over 0.2 eV (0.87 on average) were 58% off, and 86% had the right sign. So rev-vdW-DF2 missed our pass mark (0.2 eV and 25%, with differences under 50% off and 85% right in sign). RPBE met it. Trends between faces are barely tested. No measured case had a halogen, a precursor or a large ligand, or was on Mo or a silicide. That check is of clean faces. Among spectators only two values were checked, water's binding among O on Ru and CO's barrier to burning among O on Rh (with 0.44 of a layer, against the measured 0.5), and the mean absolute error was 0.18 eV (20% of the mean size) in rev-vdW-DF2, 0.33 (37%) in r²SCAN+rVV10, 0.18 (21%) in optB88-vdW and 0.27 (30%) in RPBE. These are too few for a pass."], "members": [{"member": "none", "rev-vdW-DF2": 0.36, "r²SCAN+rVV10": 0.23, "optB88-vdW": 0.37, "RPBE": 1.57}, {"member": "CH2CHCH2*, 2 in the cell, or 2.1 a nm²", "rev-vdW-DF2": 0.6, "r²SCAN+rVV10": 0.51, "optB88-vdW": 0.56, "RPBE": 1.95}, {"member": "CH3CH(CH2)CH3*, 2 in the cell, or 2.1 a nm² (CH3CH(CH2)CH3 is isobutyl, C4H9)", "rev-vdW-DF2": 0.3, "r²SCAN+rVV10": 0.16, "optB88-vdW": 0.22, "RPBE": 2.16}, {"member": "(Cp)*, 5 in the cell, or 3.0 a nm² (Cp is cyclopentadienyl, C5H5)", "note": "Its own record lists doubts.", "rev-vdW-DF2": 1.14, "r²SCAN+rVV10": 1.07, "optB88-vdW": 0.94, "RPBE": 2.86}, {"member": "C2H5*, 4 in the cell, or 4.3 a nm²", "note": "Its own record lists doubts. ", "rev-vdW-DF2": 0.96, "r²SCAN+rVV10": 0.55, "optB88-vdW": 1.03, "RPBE": 3.13}, {"member": "CH3*, 5 in the cell, or 5.3 a nm²", "rev-vdW-DF2": 0.48, "r²SCAN+rVV10": 0.41, "optB88-vdW": 0.39, "RPBE": 2.01}, {"member": "H*, 10 in the cell, or 10.7 a nm²", "note": "Its own record lists doubts.", "rev-vdW-DF2": 0.74, "r²SCAN+rVV10": 0.71, "optB88-vdW": 0.63, "RPBE": 2.15}, {"member": "Al*, 12 in the cell, or 12.8 a nm²", "note": "Its own record lists doubts.", "rev-vdW-DF2": -1.01, "r²SCAN+rVV10": -1.0, "optB88-vdW": -1.1, "RPBE": 0.41}, {"member": "Ni*, 21 in the cell, or 22.4 a nm²", "note": "On the lowest proposed path DFT couldn't converge this step's saddle, so the barrier is only an estimate, which may be too high or too low. Its own record lists doubts. ", "rev-vdW-DF2": -2.6, "r²SCAN+rVV10": -2.88, "optB88-vdW": -2.64, "RPBE": -0.88}], "agreement": {"margin": 0.05, "all methods but RPBE": {"on_each_member's_sign": {"agree": 9, "disagree": 0}, "on_each_pair's_order": {"agree": 32, "disagree": 2, "too_close_to_tell": 2}}, "all methods": {"on_each_member's_sign": {"agree": 8, "disagree": 1}, "on_each_pair's_order": {"agree": 27, "disagree": 6, "too_close_to_tell": 3}}, "r²SCAN+rVV10 against rev-vdW-DF2": {"on_each_member's_sign": {"agree": 9, "disagree": 0}, "on_each_pair's_order": {"agree": 34, "disagree": 1, "too_close_to_tell": 1}, "mean_difference": -0.134, "mean_absolute_difference_as_percent_of_the_mean_size": 15.0, "mean_absolute_difference_in_changes_between_members_as_percent_of_their_mean_size": 12.0}, "optB88-vdW against rev-vdW-DF2": {"on_each_member's_sign": {"agree": 9, "disagree": 0}, "on_each_pair's_order": {"agree": 34, "disagree": 1, "too_close_to_tell": 1}, "mean_difference": -0.0633, "mean_absolute_difference_as_percent_of_the_mean_size": 8.9, "mean_absolute_difference_in_changes_between_members_as_percent_of_their_mean_size": 7.2}, "RPBE against rev-vdW-DF2": {"on_each_member's_sign": {"agree": 8, "disagree": 1}, "on_each_pair's_order": {"agree": 30, "disagree": 5, "too_close_to_tell": 1}, "mean_difference": 1.6, "mean_absolute_difference_as_percent_of_the_mean_size": 175.7, "mean_absolute_difference_in_changes_between_members_as_percent_of_their_mean_size": 28.6}}}]}